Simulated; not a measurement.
{"formula": "CaFeO3", "space_group": "P2_1/c", "property": "magnetic moments under pressure", "method": {"name": "r²SCAN+U (U = 2.5 eV on Fe), from cells of slightly less and more volume with the shape and atoms relaxed, at 0 K", "program": "dft", "known_error": "In our tests of r²SCAN on three strongly magnetic metals, the net moment's fall with pressure was within 12% of the measured one in two of them, but three times too small in YFe₂, and in 29 crystals whose d ln m/d ln V was 1 or more, another meta-GGA found no magnetic order in half, and typically differed by a factor of two in the rest."}, "notes": ["The remaining notes are on the crystal's structure and ground state.", "The measured crystal that matches it was made under high pressure, and may be only metastable at normal pressure.", "r²SCAN+U can choose the wrong magnetic order, or give one to a crystal that really has none."], "caution": "The crystal's structure or ground state is in some doubt; see the notes after the results.", "structure": {"cell": {"a": 5.311, "b": 5.363, "c": 9.204, "beta": 125.19}, "sites": [["Ca", "4e", 0.2421, 0.0401, 0.75], ["Fe", "2a", 0, 0, 0], ["Fe", "2d", 0.5, 0, 0.5], ["O", "4e", 0.1724, 0.2157, 0.4632], ["O", "4e", 0.2478, 0.7102, 0.4634], ["O", "4e", 0.3171, 0.0139, 0.247]], "relaxed_in": "r²SCAN+U (U = 2.5 eV on Fe)", "starting_structure": "a calculated one from the Materials Project"}, "values": {"log_moment_slope_with_log_volume": 0.27, "hydrostatic_bulk_modulus_GPa": 171}, "ground_state": {"method": "r²SCAN+U", "program": "dft", "energy_above_hull_meV_per_atom": 0, "magnetic_order": "ferromagnetic"}, "notes_on_the_results": {"notes": ["With 2% less and more volume (steps of 0.02 in ln V), and the shape and atoms relaxed, in the same magnetic order, the pressure changes by +3.59 and −3.25 GPa, which is a bulk modulus of 171 GPa. Each 1% of volume changes a by 0.31%, b by 0.37% and c by 0.32%, and the angles too.", "The integral of the spin density's size, which is 0.84 μB per atom, changes by −0.49% when squeezed and by +0.58% when stretched, so d ln m/d ln V is 0.27. The net moment doesn't change.", "The remaining notes are on the crystal's structure and ground state.", "The crystal's structure is within 0.1 Å of space group Pnma.", "The crystal comes out as a metal with its U, which suits insulators: a U favours moments, and an order of charges or orbitals that would open a gap can be missed."]}, "run_times": {"this_property": ["r²SCAN+U relaxation in a fixed cell, 7 runs (20 atoms, 420 k-points, spin-polarised): from 50 s (1 step) to 2.5 min (4 steps) on 16 vCPUs, summing to 11 min."]}}